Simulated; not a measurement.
{"formula": "RbAgF3", "space_group": "I4/mcm", "property": "plasma frequency and Fermi velocity", "method": {"name": "r²SCAN", "program": "The DFT code and BoltzTraP2 26.3.1", "known_error": "In our tests on 28 metals, its plasma frequencies missed the measured ones by 13% in the median and were mostly too high, most of all in the magnets Fe and FeSn, at 1.7 and 2.6 times the measured."}, "notes": ["BoltzTraP2 interpolated the bands from 726 irreducible k-points. The sums over the Fermi surface are at 300 K, without spin–orbit coupling. The plasma frequency is Drude's, unscreened. All electrons are taken to have one mean free path λ, which isn't calculated. Correlations that make electrons heavier are left out."], "caution": "The crystal's structure or ground state is in some doubt; see the notes after the results.", "values": {"plasma_frequency_eV": 2.53, "rms_fermi_velocity_1e5_m_per_s": 4.24, "resistivity_times_mean_free_path_1e-16_ohm_m2": 34.4, "lowest_plasma_frequency_eV": 2.27, "highest_plasma_frequency_eV": 2.97, "resistivity_times_mean_free_path_along_best_axis_1e-16_ohm_m2": 24.2, "resistivity_times_mean_free_path_along_worst_axis_1e-16_ohm_m2": 43.5}, "structure": {"cell": {"a": 6.179, "c": 8.664}, "sites": [["Rb", "4a", 0, 0, 0.25], ["Ag", "4d", 0, 0.5, 0], ["F", "4b", 0, 0.5, 0.25], ["F", "8h", 0.2415, 0.7415, 0]], "relaxed_in": "r²SCAN", "starting_structure": "a measured one from the Crystallography Open Database"}, "ground_state": {"method": "r²SCAN", "program": "dft", "energy_above_hull_meV_per_atom": 0, "magnetic_order": "none"}, "notes_on_the_results": {"notes": ["The plasma frequency is 2.27 eV in the ab plane and 2.97 along c, with a root mean square of 2.53. On their own k-mesh, these sums have 0.23 states per eV and atom at the Fermi level.", "The resistivity times λ is 43.5 × 10⁻¹⁶ Ω m² in the ab plane and 24.2 along c, with a harmonic mean of 34.4.", "The remaining notes are on the crystal's structure and ground state.", "By the formula's charges, there are holes on its Ag or its anions, which r²SCAN may spread too far. So the real crystal may have moments or a gap, as most other salts with such holes do in our calculations."]}, "run_times": {"this_property": ["r²SCAN single point with band energies (10 atoms, 7×7×7 k-mesh, bands at 50 k-points): 14 s on 4 vCPUs (AMD EPYC).", "r²SCAN single point with band energies, 6 runs (10 atoms, 7×7×7 k-mesh): from 7 s (bands at 126 k-points) to 21 s (bands at 320 k-points) on 16 vCPUs (AMD EPYC), summing to 79 s.", "BoltzTraP2, band interpolation and Boltzmann transport, 4 runs (10 atoms, 2 bands): from 3 s (50 irreducible k-points) to 5 s (726 irreducible k-points) on 4 vCPUs (Intel Xeon), summing to 15 s.", "Together these used 23 vCPU-minutes."]}}